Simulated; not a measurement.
{"formula": "RhGeTe3", "space_group": "R-3", "property": "phonon spectrum", "method": {"name": "harmonic phonons by finite displacements in r²SCAN+rVV10", "program": "The DFT code for the forces and phonopy 4.13 for the interpolation, with our own scripts for the force constants and sums", "known_error": "In our tests of r²SCAN on insulators without moments, the highest optical frequency at Γ, without any longitudinal shift, was typically 1.3% from the measured one (91 crystals) and the entropy at 298 K 1.2% (62), with nine in ten within about 6 and 4%, but one soft polar mode was 30% too low."}, "notes": ["The force constants are from frozen waves at 4 distinct wavevectors, on a superlattice that is at least 13 Å across.", "The LO–TO splitting is from Born charges and ε∞ found by perturbation theory with r²SCAN.", "The sums over the modes are given whether or not the crystal survives to each temperature, and leave out anharmonicity and thermal expansion.", "An instability between the calculated wavevectors could be missed, as could a weak one to a uniform strain.", "The Debye temperature is that of a Debye spectrum with the same mean frequency, and can lie far from the usual one, which rests on the sound waves.", "Wavevectors q are in the reciprocal axes of the conventional cell.", "The values leave out spin–orbit coupling.", "The remaining notes are on the crystal's structure and ground state.", "With spin–orbit coupling a gap in r²SCAN+rVV10 is usually too narrow, so it needn't be nearer the real one than the gap without."], "caution": "Some of these results are doubtful; see the notes after them.", "structure": {"cell": {"a": 6.815, "c": 19.986}, "sites": [["Rh", "6c", 0, 0, 0.1652], ["Ge", "6c", 0, 0, 0.4403], ["Te", "18f", 0.0042, 0.3801, 0.4192]], "relaxed_in": "r²SCAN+rVV10", "starting_structure": "a calculated one from the Alexandria database"}, "values": {"has_imaginary_modes": false, "highest_frequency_cm-1": 286, "optical_frequencies_at_gamma_cm-1": [58, 86, 92, 92, 100, 100, 106, 106, 116, 116, 130, 130, 137, 138, 142, 146, 194, 195, 195, 195, 195, 197, 232, 232, 241, 241, 286], "frequencies_at_zone_boundary_cm-1": {"q = (0, 0, 3/2)": [19, 19, 34, 55, 78, 90, 90, 97, 97, 106, 106, 117, 117, 132, 132, 132, 137, 144, 146, 194, 195, 195, 195, 195, 198, 232, 232, 241, 241, 286], "q = (0, 1/2, 1)": [42, 45, 65, 69, 72, 75, 81, 90, 95, 99, 105, 114, 123, 125, 132, 136, 137, 150, 150, 187, 189, 194, 197, 198, 199, 233, 236, 237, 238, 285], "q = (1/2, 0, 1/2)": [44, 44, 60, 70, 72, 73, 84, 91, 97, 101, 104, 116, 123, 126, 129, 136, 136, 151, 152, 186, 187, 194, 197, 198, 198, 233, 237, 238, 238, 285]}, "dispersion_cm-1": {"(ζ, 0, 0)": {"ζ = 0": [0, 0, 0, 58, 86, 92, 92, 100, 103, 107, 107, 116, 116, 130, 130, 137, 138, 142, 146, 194, 195, 195, 195, 195, 197, 232, 232, 241, 241, 286], "ζ = 3/4*": [25, 39, 54, 56, 70, 88, 92, 95, 100, 102, 106, 115, 116, 127, 128, 133, 143, 147, 148, 189, 190, 194, 197, 198, 198, 232, 234, 240, 240, 285], "ζ = 3/2": [42, 45, 65, 69, 72, 75, 81, 90, 95, 99, 105, 114, 123, 125, 132, 136, 137, 150, 150, 187, 189, 194, 197, 198, 199, 233, 236, 237, 238, 285]}, "(ζ, ζ, 0)": {"ζ = 0": [0, 0, 0, 58, 86, 92, 92, 100, 103, 107, 107, 116, 116, 130, 130, 137, 138, 142, 146, 194, 195, 195, 195, 195, 197, 232, 232, 241, 241, 286], "ζ = 1/3*": [49, 53, 54, 64, 66, 67, 92, 94, 98, 101, 101, 110, 121, 129, 134, 139, 140, 143, 153, 185, 185, 195, 198, 199, 199, 234, 235, 237, 238, 285], "ζ = 1/2": [42, 45, 65, 69, 72, 75, 81, 90, 95, 99, 105, 114, 123, 125, 132, 136, 137, 150, 150, 187, 189, 194, 197, 198, 199, 233, 236, 237, 238, 285]}, "(0, 0, ζ)": {"ζ = 0": [0, 0, 0, 58, 86, 92, 92, 100, 100, 107, 107, 116, 116, 130, 130, 137, 138, 142, 146, 194, 195, 195, 195, 195, 197, 232, 232, 241, 241, 286], "ζ = 3/4*": [13, 13, 23, 57, 82, 91, 91, 98, 98, 107, 107, 116, 116, 131, 131, 134, 137, 143, 146, 194, 195, 195, 195, 195, 197, 232, 232, 241, 241, 286], "ζ = 3/2": [19, 19, 34, 55, 78, 90, 90, 97, 97, 106, 106, 117, 117, 132, 132, 132, 137, 144, 146, 194, 195, 195, 195, 195, 198, 232, 232, 241, 241, 286]}}, "density_of_states": {"bin_width_cm-1": 20, "percent_of_modes": [1, 3, 7, 8, 13, 10, 13, 9, 0, 20, 0, 12, 1, 0, 3]}, "mean_frequency_cm-1": 143, "mean_frequency_by_element_cm-1": {"Rh": 169, "Ge": 187, "Te": 119}, "debye_temperature_of_the_mean_frequency_K": 274, "widest_gap_cm-1": 44, "branch_groups": [{"branches": 19, "range_cm-1": [0, 153], "kinetic_energy_percent": {"Te": 82, "Ge": 11}}, {"branches": 6, "range_cm-1": [185, 199], "kinetic_energy_percent": {"Rh": 77, "Te": 21}}, {"branches": 4, "range_cm-1": [232, 241], "kinetic_energy_percent": {"Ge": 70, "Te": 28}}, {"branches": 1, "range_cm-1": [285, 286], "kinetic_energy_percent": {"Ge": 97}}], "zero_point_energy_meV_per_atom": 26.6, "vibrational_free_energy_meV_per_atom": {"50 K": 26, "100 K": 20, "200 K": -3, "298 K": -37, "600 K": -185, "1000 K": -442}, "vibrational_entropy_J_per_K_mol_atoms": {"50 K": 5.3, "100 K": 14.7, "200 K": 28.8, "298 K": 38.1, "600 K": 55.1, "1000 K": 67.7}, "isochoric_heat_capacity_J_per_K_mol_atoms": {"50 K": 9.2, "100 K": 17.5, "200 K": 22.5, "298 K": 23.8, "600 K": 24.7, "1000 K": 24.8}, "isochoric_specific_heat_at_298_K_J_per_g_K": 0.213, "mean_on_site_force_constant_N_per_m": {"Rh": 190, "Ge": 181, "Te": 126}, "rms_displacement_along_one_axis_at_298_K_Å": null, "rms_displacement_along_one_axis_at_0_K_Å": {"Rh": 0.036, "Ge": 0.044, "Te": 0.038}, "rms_displacement_by_axis_at_298_K_Å": null}, "ground_state": {"method": "r²SCAN+rVV10", "program": "dft", "energy_above_hull_meV_per_atom": 26, "magnetic_order": "none"}, "notes_on_the_results": {"notes": ["The optical frequencies at Γ are without the shift of the longitudinal modes, which takes none above the highest.", "The zone's boundary is listed only where a wave doubles the cell. The softest mode there has 68% of its kinetic energy on Te, 19% on Rh and 13% on Ge, and moves the atoms mostly perpendicular to c.", "In the interpolation, a few waves near zero frequency give 13% of the atoms' mass-weighted mean square displacement when warm. So the displacements at 298 K are unsettled and may be far off, and those at 0 K and the sums at 50 to 200 K are less sure than the rest.", "The dispersion's lines are in the reciprocal axes of the conventional cell, and run from Γ up to the wave that doubles the primitive cell. A point with * is interpolated, which is least sure for the lowest branches, and can make a real mode imaginary. At ζ = 0 the longitudinal modes have their shift for that direction. Here the interpolation may well make the lowest modes too soft.", "The remaining notes are on the crystal's structure and ground state.", "In r²SCAN+rVV10, a gap as narrow as this crystal's is often half the real one, or less."]}, "run_times": {"this_property": ["r²SCAN+rVV10 single point, 48 runs: from 8 s (10 atoms, 6×6×6 k-mesh) to 95 s (20 atoms, 108 k-points) on 16 vCPUs, summing to 27 min.", "r²SCAN DFPT permittivity and Born charges with their ground state (10 atoms, 196 k-points, further k-points of its own for the field's response): 78 s on 16 vCPUs (AMD EPYC).", "phonopy, phonon spectrum and thermal properties from given force constants (10 atoms): 3 s on 4 vCPUs (AMD EPYC).", "phonopy, phonon density of states from given force constants (10 atoms): 3 s on 4 vCPUs (AMD EPYC).", "phonopy, phonon dispersion from given force constants (10 atoms): 2 s on 4 vCPUs (AMD EPYC).", "Together these used 7.5 vCPU-hours."]}}